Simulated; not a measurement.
{"formula": "Ba5ScS6", "space_group": "C2/m", "property": "orbital make-up of the electronic states", "method": {"name": "r²SCAN+rVV10, with Löwdin's projections of the states", "program": "our DFT code", "known_error": "In our tests on 61 crystals, our DFT code and VASP agreed within 0.05 eV on a centre and 1 point on a share nine times in ten, but another choice of orbitals often changes a share by 10 to 60% of itself, and typically moves a centre by 0.1 eV, or by 0.3 for an early metal's d and 0.7 for a metal's p."}, "notes": ["Our DFT code projects the states on free atoms' orbitals, made orthogonal by Löwdin's method, and our own script averages over energy, so counts and shares are approximate.", "A shell's centre is the mean energy of the middle 80% of its filled states, over all its element's atoms, and its marks are the means around their 10% and 90% points. Its count includes its share of the bonds, so a formally empty shell has one too.", "Energies are from the Fermi level, and states are counted down to −17 eV. A shell may have gaps between its marks, so its centre is a mean and needn't be a level. Weight in a distant band can pull a mark far out, and the centre too.", "Densities of states are of both spins, and are converged to about 5%, except beside narrow peaks and in dips. Those at the Fermi level are averaged over about 0.1 eV, so beside a steep edge they take in its tail.", "The rest of the states lies in shells that aren't named, such as most elements' outer s, or in no orbital, as between the atoms. Most metals' empty p shells aren't projected on, so their neighbours' counts and shares take in part of that weight.", "The empty d shell of Ba is projected on for the shares, and not for the counts.", "The d shells of Ba and Sc are wide enough to take in part of the neighbours' states, so their weight in the filled states and at the Fermi level can be too high.", "These states are calculated without spin–orbit coupling, which would split Ba 5p."], "values": {"filled_shells": {"Ba 5p": {"electrons_per_atom": 6.0, "centre_eV": -14.22, "lower_mark_eV": -15.1, "upper_mark_eV": -12.9}, "Sc 3d": {"electrons_per_atom": 1.6, "centre_eV": null, "lower_mark_eV": null, "upper_mark_eV": -0.5}, "S 3p": {"electrons_per_atom": 5.3, "centre_eV": -3.8, "lower_mark_eV": -4.8, "upper_mark_eV": -3.1}}, "states_at_the_fermi_level_per_eV_per_atom": 0.23, "mean_states_per_eV_per_atom_in_ranges_from_the_fermi_level": {"−1.5 to 0 eV": 0.056, "−0.3 to 0 eV": 0.18, "0 to 0.3 eV": 0.32, "0 to 1.5 eV": 0.67}, "shares_at_the_fermi_level_percent": {"Ba 5d": 65, "Sc 3d": 25, "S 3p": 5, "the rest": 5}, "states_at_the_fermi_level_per_eV_per_atom_of_its_element": {"Ba 5d": 0.36, "Sc 3d": 0.71, "S 3p": 0.025}}, "structure": {"cell": {"a": 7.575, "b": 13.07, "c": 7.526, "beta": 109.67}, "sites": [["Ba", "2a", 0, 0, 0], ["Ba", "4g", 0, 0.3285, 0], ["Ba", "4h", 0, 0.1657, 0.5], ["Sc", "2d", 0, 0.5, 0.5], ["S", "4i", 0.2824, 0, 0.729], ["S", "8j", 0.2227, 0.3521, 0.725]], "relaxed_in": "r²SCAN+rVV10", "starting_structure": "a calculated one from the Alexandria database"}, "ground_state": {"method": "r²SCAN+rVV10", "program": "our DFT code", "energy_above_hull_meV_per_atom": 94, "magnetic_order": "none"}, "notes_on_the_results": {"notes": ["Part of Sc 3d lies far down, among the s bands, which pull its lower mark down to −8.9 eV, and can pull its centre too, which comes out at −3.70 eV, so neither is given as a value.", "Within 1.5 eV of the Fermi level the density of states, per eV and atom and averaged over about 0.1 eV, is highest (1.29) at +1.20 eV. Unaveraged, it is under 0.002, as in a gap or a very light band, from about −2.79 to −0.59 eV.", "The remaining notes are on the crystal's structure and ground state.", "The ground state's Fermi level lies about 0.6 eV above a gap of about 2.2 eV, with 1 electron between them for every 12 atoms."]}, "run_times": {"this_property": ["Our DFT code, r²SCAN+rVV10 single point with density of states, 2 runs (12 atoms, 180 k-points, 1,210-point k-mesh for the density of states): 68 to 69 s each on 16 vCPUs (Intel Xeon).", "Of these, the runs added for the analysis of the shells (methods run: r²SCAN+rVV10) used 18 vCPU-minutes.", "Of these, the runs added for the analysis of the Fermi level (methods run: r²SCAN+rVV10) used 18 vCPU-minutes.", "A calculation may also rest on runs that weren't added for it."]}}